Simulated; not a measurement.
{"formula": "VO(SO4)", "space_group": "Pnma", "property": "surface energy and band edges", "of": {"face": "(0 1 1)", "termination": "half a plane of O, with S at 1.47 Å, half a plane of O at 1.77 Å and 2 O at 2.02 Å beneath it as cut"}, "method": {"name": "r²SCAN+U (U = 1 eV on V) on a slab, with HSE06 for the band edges that are marked so", "program": "dft", "known_error": "Magnets with a gap are untested, and on ten faces of other crystals ionisation energies were on average 0.8 eV too low in r²SCAN and 0.4 eV off in HSE06, and up to 1.7 and 1.1 too low. No slab in those tests had a U."}, "notes": ["The slab was started in the crystal's magnetic order, and no other was tried at the face.", "The band edges are the crystal's own, and leave out the face's states in the gap.", "The moments are sizes, for each element's outermost atoms, however deep those lie. Each is within a sphere whose radius is about 0.4 of its atom's shortest bond, so a change in that bond at the face changes the value by that alone.", "The cut isn't flat, but goes round some atoms.", "The cut breaks 5.8 V–O (2.00 Å) bonds per nm², for the two new faces together.", "In the slab's middle, the orbitals that have a U started from the crystal's own filling. Near its faces they went on from a thinner slab's, which had started from that too. The free atoms were slightly shaken. The outer ions' other fillings weren't searched, and one may lie lower.", "The slab is bare and stoichiometric. A learned potential (PET-OMat) chose its cut and starting positions, from which r²SCAN+U relaxed it, with its middle held. A reconstruction may have been missed.", "The remaining notes are on the crystal's structure and ground state.", "r²SCAN+U can choose the wrong magnetic order, or give one to a crystal that really has none.", "A U can give moments to a compound with one d electron that really has none, as it does the metal SrVO₃, and VO₂, whose ions really pair."], "caution": "Some of these results are doubtful; see the notes after them.", "values": {"surface_energy_J_per_m2": 0.58, "ionisation_energy_eV": 8.8, "electron_affinity_eV": 7.01, "ionisation_energy_hse06_eV": 10.0, "electron_affinity_hse06_eV": 6.62, "gap_at_face_eV": 1.55, "filled_surface_states_above_valence_top_eV": 0.25, "tensile_surface_stress_averaged_over_directions_N_per_m": 0.7, "outer_atoms_move_out_from_slab_middle_A": {"O": -0.05}, "moment_within_spheres_of_topmost_atoms_μB": {"V": 0.73}, "their_moment_within_spheres_in_the_crystal_μB": {"V": 0.74}}, "structure": {"cell": {"a": 7.249, "b": 6.299, "c": 7.215}, "sites": [["V", "4c", 0.1624, 0.25, 0.2328], ["S", "4c", 0.3751, 0.25, 0.6283], ["O", "4c", 0.0474, 0.25, 0.9814], ["O", "4c", 0.2113, 0.25, 0.5072], ["O", "4c", 0.3781, 0.25, 0.1785], ["O", "8d", 0.1271, 0.564, 0.2517]], "relaxed_in": "r²SCAN+U (U = 1 eV on V)", "starting_structure": "a measured one from the Crystallography Open Database", "slab": {"atoms": 140, "thickness_A": 23.7, "surface_cell": {"a": 7.25, "b": 9.58, "gamma": 90.0}}}, "ground_state": {"method": "r²SCAN+U", "program": "dft", "energy_above_hull_meV_per_atom": 0, "magnetic_order": "antiferromagnetic"}, "notes_on_the_results": {"notes": ["In HSE06 the crystal and the slab may have their open shells in different states, so its band edges are less sure."]}, "run_times": {"this_property": ["The learned potential PET-OMat, first guess at the structure, which DFT may not use (28 atoms): 13 s on 4 vCPUs (AMD EPYC).", "The learned potential PET-OMat, screening and relaxations of candidate slabs, 4 runs: from 2.1 min (at most 96 atoms, 1 face) to 9.2 min (at most 96 atoms, 7 faces) on 16 vCPUs, summing to 22 min.", "r²SCAN+U relaxation in a fixed cell, 9 runs (spin-polarised): from 47 s (28 atoms, 48 k-points, 6 steps) to 5.1 min (140 atoms, 6 k-points, cell with vacuum, 8 steps) on 16 vCPUs (AMD EPYC), summing to 27 min.", "r²SCAN+U single point (28 atoms, 40 k-points, spin-polarised): 56 s on 4 vCPUs (AMD EPYC).", "r²SCAN+U single point, 11 runs (spin-polarised): from 16 s (28 atoms, 54 k-points) to 4.2 min (140 atoms, 9 k-points, cell with vacuum) on 16 vCPUs (AMD EPYC), summing to 13 min.", "r²SCAN+U single point with band energies, 3 runs (spin-polarised, cell with vacuum): from 3.5 min (84 atoms, 12 k-points, bands at 20 k-points) to 7.5 min (140 atoms, 9 k-points, bands at 17 k-points) on 16 vCPUs (AMD EPYC), summing to 16 min.", "r²SCAN+U single point with band energies (28 atoms, 36 k-points, bands at 1 k-point, spin-polarised): 43 s on 4 vCPUs (AMD EPYC).", "HSE06 single point with band energies (28 atoms, 36 k-points, bands at 2 k-points, spin-polarised): 1.7 min on 16 vCPUs (AMD EPYC).", "HSE06 single point, 2 runs (84 atoms, 4 k-points, spin-polarised, cell with vacuum): 82 to 94 min each on 32 vCPUs (AMD EPYC).", "HSE06 single point (56 atoms, 4 k-points, spin-polarised, cell with vacuum): 40 min on 16 vCPUs (AMD EPYC).", "Together these used 126 vCPU-hours.", "These runs were for 3 cuts of its faces together."]}}